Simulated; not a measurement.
{"formula": "Pb2SbI", "space_group": "R-3m", "property": "refractive index and optical absorption", "method": {"name": "r²SCAN+rVV10 by independent particles, moved to HSE06's gap, without excitons, local fields, phonons or spin–orbit coupling", "program": "dft", "known_error": "In our test on PbTe, whose gap spin–orbit coupling nearly closes, this method falsely made it a solar cell of 28% efficiency."}, "notes": ["If p, d or f levels of Pb, Sb and I form a band edge, spin–orbit coupling mixes them, which can brighten a weak or forbidden transition, though not one that parity forbids, and can shrink the spread between polarisations.", "The onsets share the error of HSE06's gap. In our tests on ten halides of Tl or Pb, HSE06 without spin–orbit coupling missed the measured gap by 0.3 eV on average, either way.", "In our tests on five halides of Tl or Pb, HSE06's gap with the coupling was 0.4 to 1.0 eV narrower than the measured one.", "The remaining notes are on the crystal's structure and ground state.", "Without spin–orbit coupling, the gap in r²SCAN+rVV10 of a compound of Pb, Bi or Po can be far wider than the real one, as it is in PbTe and Bi₂Te₃."], "caution": "Some of these results are doubtful; see the notes after them.", "structure": {"cell": {"a": 4.601, "c": 23.288}, "sites": [["Pb", "6c", 0, 0, 0.2628], ["Sb", "3a", 0, 0, 0], ["I", "3b", 0, 0, 0.5]], "relaxed_in": "r²SCAN+rVV10", "starting_structure": "a calculated one, made by putting other elements into a structure from the Materials Project or the Crystallography Open Database and relaxing it with the learned potential PET-OMat"}, "values": {"refractive_index_at_long_wavelengths": 4.66, "electronic_permittivity": 21.7, "refractive_index_at_589_nm": 5.36, "refractive_index_at_589_nm_by_polarisation": {"across c": 5.54, "along c": 5.17}, "birefringence_at_long_wavelengths": 0.835, "birefringence_at_589_nm": 0.365, "abbe_number": null, "onset_of_direct_absorption_at_1_per_μm_eV": 0.62, "onset_above_band_gap_eV": 0.47, "onset_of_direct_absorption_at_10_per_μm_eV": 1.3, "direct_absorption_at_589_nm_per_μm": 69, "efficiency_of_an_ideal_solar_cell_0.5_μm_thick_by_direct_absorption_percent": 0.6}, "ground_state": {"method": "r²SCAN+rVV10", "program": "dft", "energy_above_hull_meV_per_atom": 0, "magnetic_order": "none"}, "notes_on_the_results": {"notes": ["Spin–orbit coupling takes much of HSE06's gap, so this spectrum, which lacks it, may be far from the real one.", "Every transition is moved up by 0.08 eV, which makes the least direct gap 0.24 eV, as in HSE06. The band gap in HSE06 is 0.16 eV, and without phonons nothing is absorbed between the two.", "The transition across r²SCAN+rVV10's least direct gap, at Γ, is weak: its Kane energy 2|p|²/m is 0.22 eV, as a mean over polarisations (0.00 across c and 0.67 along c). The first transition at that point whose mean Kane energy is 1 eV or more lies 0.40 eV higher.", "Direct absorption that is under 1 per μm, but can still matter in a thick piece, begins at the least direct gap of 0.24 eV.", "Some polarisation reaches 1 per μm at 0.59 eV, and at 1.11 eV all of them do, a spread of 0.52 eV. By axis, it is first reached at 0.59 eV across c and 1.11 eV along c.", "Up to 7 eV, the mean ε₂, smoothed by 0.1 eV, has peaks of 33 at 2.1 eV and 34 at 2.8 eV.", "Light of 589 nm lies above the direct gap, so the index there is the real part of a complex one, which we haven't tested and which can change fast with the wavelength. The mean index doesn't rise from 656 nm to 486, where it is 6.00 and 4.47, so it has no Abbe number.", "Sunlight (AM1.5G) offers 69.0 mA/cm² above the band gap of 0.16 eV, of which a film 500 nm thick on a mirror, with no reflection at its front, absorbs 63.7 by direct transitions. With only the radiative loss of a perfect absorber with that gap, a film's efficiency would be 0.6%.", "Spin–orbit coupling, which is left out, leaves little or no band gap, and may move the onsets too. A solar cell's efficiency could be far from this one.", "The remaining notes are on the crystal's structure and ground state.", "Spin–orbit coupling takes the ground state's density of states at the Fermi level from 0.00 to 0.04 per eV per atom."]}, "run_times": {"this_property": ["HSE06 single point with band energies, 3 runs (4 atoms, 108 k-points, bands at 3 k-points): 13 to 17 s each on 16 vCPUs, summing to 46 s.", "r²SCAN+rVV10 single point with independent-particle optics (4 atoms, 500 k-points, 55 bands, k·p interpolation between the k-points): 27 s on 4 vCPUs (AMD EPYC).", "r²SCAN+rVV10 single point with independent-particle optics (4 atoms, 500 k-points, 1 k-point for the optics, 7 empty bands): 14 s on 4 vCPUs (AMD EPYC).", "Together these used 15 vCPU-minutes."]}}